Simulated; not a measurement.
{"formula": "Rb3AlP2", "space_group": "Ibam", "property": "refractive index and optical absorption", "method": {"name": "r²SCAN+rVV10 by independent particles, moved to HSE06's gap, without excitons, local fields, phonons or spin–orbit coupling", "program": "dft", "known_error": "In our tests on 54 crystals with direct gaps over 1.2 eV, it missed the refractive index measured below the gap by 3% on average, while Abbe numbers were about a quarter too high, and absorption near the edge was often only half the measured."}, "notes": ["The onsets share the error of HSE06's gap. In our tests on 150 semiconductors to which it gave 1 to 4 eV, HSE06 missed the measured gap by 0.3 eV on average, and was up to about 1 eV too narrow in ionic ones."], "caution": "Some of these results are doubtful; see the notes after them.", "values": {"refractive_index_at_long_wavelengths": 2.4, "electronic_permittivity": 5.77, "refractive_index_at_589_nm": 2.86, "refractive_index_at_589_nm_by_polarisation": {"along a": 3.0, "along b": 2.84, "along c": 2.72}, "birefringence_at_long_wavelengths": 0.11, "birefringence_at_589_nm": 0.275, "abbe_number": null, "onset_of_direct_absorption_at_1_per_μm_eV": 1.81, "onset_above_band_gap_eV": 0.51, "onset_of_direct_absorption_at_10_per_μm_eV": 2.46, "direct_absorption_at_589_nm_per_μm": 6.3, "efficiency_of_an_ideal_solar_cell_0.5_μm_thick_by_direct_absorption_percent": 17.8}, "structure": {"cell": {"a": 7.895, "b": 14.56, "c": 6.522}, "sites": [["Rb", "4a", 0, 0, 0.25], ["Rb", "8j", 0.2143, 0.3202, 0], ["Al", "4b", 0.5, 0, 0.25], ["P", "8j", 0.1677, 0.5866, 0]], "relaxed_in": "r²SCAN+rVV10", "starting_structure": "a calculated one, made by putting other elements into a structure from the Materials Project or the Crystallography Open Database and relaxing it with the learned potential PET-OMat"}, "ground_state": {"method": "r²SCAN+rVV10", "program": "dft", "energy_above_hull_meV_per_atom": 12, "magnetic_order": "none"}, "notes_on_the_results": {"notes": ["Every transition is moved up by 0.41 eV, which makes the least direct gap 1.29 eV, as in HSE06. That is also its band gap.", "The transition across r²SCAN+rVV10's least direct gap, at Γ, is forbidden or nearly so: its Kane energy 2|p|²/m is under 0.01 eV. The first transition at that point whose mean Kane energy is 1 eV or more lies 0.49 eV higher.", "Direct absorption that is under 1 per μm, but can still matter in a thick piece, begins at the least direct gap of 1.29 eV.", "Some polarisation reaches 1 per μm at 1.77 eV, and at 1.92 eV all of them do, a spread of 0.15 eV. By axis, it is first reached at 1.77 eV along a, 1.83 eV along b and 1.92 eV along c.", "Up to 8 eV, the mean ε₂, smoothed by 0.1 eV, has peaks of 5.5 at 3.4 eV and 9.1 at 5.2 eV.", "Light of 589 nm lies above the direct gap, so the index there is the real part of a complex one, which we haven't tested and which can change fast with the wavelength. The mean index rises by 0.1026 from 656 to 486 nm, for an Abbe number of 18.1, which doesn't count, since the crystal absorbs at or near those wavelengths.", "Sunlight (AM1.5G) offers 36.0 mA/cm² above the band gap of 1.29 eV, of which a film 500 nm thick on a mirror, with no reflection at its front, absorbs 19.7. With only the radiative loss of a perfect absorber with that gap, a film's efficiency would be 17.8%.", "The remaining notes are on the crystal's structure and ground state.", "At its size, the gap in r²SCAN+rVV10 is typically 20 to 40% too narrow, by our tests, and can be under half the real one."]}, "run_times": {"this_property": ["HSE06 single point with band energies (12 atoms, 48 k-points, bands at 5 k-points): 17 s on 16 vCPUs (Intel Xeon 6975P-C).", "r²SCAN+rVV10 single point with independent-particle optics (12 atoms, 96 k-points, 48-point k-mesh for the optics, 106 bands, k·p interpolation between the k-points): 1.7 min on 4 vCPUs (Intel Xeon).", "r²SCAN+rVV10 single point with independent-particle optics (12 atoms, 96 k-points, 1 k-point for the optics, 20 empty bands): 39 s on 4 vCPUs (Intel Xeon).", "Together these used 14 vCPU-minutes."]}}